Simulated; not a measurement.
{"formula": "Ca2NbMoO6", "space_group": "P2_1/c", "property": "magnetic ground state among collinear orders", "method": {"name": "r²SCAN+U (U = 2.7 eV on Mo)", "program": "dft", "known_error": "On oxides and halides with a U in our tests, it told rightly whether a magnet has a net moment or is an antiferromagnet in 158 of 184, missed measured ordered moments by 0.3 μB on average, and gave an order to 10 of 11 that really have none. Its competing phases and elements may have used any of our builds. Put on one zero, their energies agreed within 0.13 meV per atom in nine of ten, but about one magnetic run in fifty ended in another state."}, "notes": ["The moments are spins alone, and a site's is that within a sphere whose radius is about 0.4 of its atom's shortest bond. That holds only a third to three quarters of a 4d or 5d ion's spin.", "The gap in r²SCAN+U may be too narrow, but a U on Mo or W can also open a gap in a crystal that is really a metal."], "caution": "Some of these results are doubtful; see the notes after them.", "values": {"magnetic_order": "antiferromagnetic", "kind_of_order_is_decided_in_this_method": true, "net_moment_μB_per_formula_unit": 0.0, "site_moments_μB": {"Mo": [1.68, -1.68]}, "list_of_orders": [{"order": "the ground state's order (spins opposed in none of the Mo–Mo pairs at 5.48 Å, all at 5.56 Å and none at 5.68 Å)", "energy_meV_per_magnetic_atom": -21}, {"order": "spins opposed in none of the Mo–Mo pairs at 5.48 Å, half at 5.56 Å and all at 5.68 Å", "energy_meV_per_magnetic_atom": -21}, {"order": "spins opposed in all of the Mo–Mo pairs at 5.48 Å, half at 5.56 Å and all at 5.68 Å", "energy_meV_per_magnetic_atom": -20}, {"order": "spins opposed in all of the Mo–Mo pairs at 5.48 Å, none at 5.56 Å and none at 5.68 Å", "energy_meV_per_magnetic_atom": -18.1}, {"order": "parallel spins", "energy_meV_per_magnetic_atom": 0}]}, "structure": {"cell": {"a": 5.483, "b": 5.678, "c": 9.6, "beta": 125.04}, "sites": [["Ca", "4e", 0.2392, 0.0534, 0.7522], ["Nb", "2a", 0, 0, 0], ["Mo", "2d", 0.5, 0, 0.5], ["O", "4e", 0.1351, 0.211, 0.4447], ["O", "4e", 0.2457, 0.6932, 0.4521], ["O", "4e", 0.3414, 0.0365, 0.2422]], "relaxed_in": "r²SCAN+U (U = 2.7 eV on Mo)", "starting_structure": "a guess, made by putting other elements into a known structure and scaling its cell"}, "ground_state": {"method": "r²SCAN+U", "program": "dft", "energy_above_hull_meV_per_atom": 0}, "notes_on_the_results": {"notes": ["By their coarse meshes of k-points, the list's energies can be several meV off.", "Spins are parallel out to 5.48 Å, and opposed in all of the Mo–Mo pairs at 5.57 Å and in none at 5.68 Å. The spins form alternating (001) layers, 3.9 Å apart.", "This is the lowest state found from nine collinear starts. The list's distances and energies, per Mo, are from rougher runs with fewer k-points, on the structure relaxed from parallel spins. With the two compared states relaxed and with the full k-points, this state lies 22 meV per Mo below parallel spins. In rougher runs, whose k-points may differ, another magnetic order lies only 0.5 meV per Mo above the one that is given, and has a gap in r²SCAN+U that is about 0.3 eV wider. The list leaves out further states, from −17.8 up.", "By our own fit to the orders' energies, the couplings compete. So a non-collinear order, which this search leaves out, may be lower."]}}